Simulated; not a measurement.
{"property": "capture of carriers at a defect's level", "host": "rock-salt MgO", "formula": "MgO", "space_group": "Fm-3m", "defect": "C on a site of O", "symbol": "C_O", "level": "(+2/+1)", "series": ["Capture at the levels of C_O in rock-salt MgO", "Capture at the (+2/+1) level of C_O in rock-salt MgO, alone and with a neighbouring defect", "Capture at the (+2/+1) level of defects on a site of O in rock-salt MgO", "Capture at the (+2/+1) level of C on an anion's site, in several hosts"], "method": "Every value is calculated by DFT, and not measured, in our plane-wave PAW DFT code. Each is under its method's name: the screened hybrid HSE06; DD-r²SCAN, which is r²SCAN with a share of 1/ε∞ = 0.333 of unscreened exact exchange; the middle-range hybrid HISS; or plain r²SCAN, whose gap is too narrow. The cell has 160 sites, on r²SCAN's lattice, with one mean-value k-point and smooth cutoffs centred on 510 eV (HSE06 and HISS) and 540 eV (DD-r²SCAN and r²SCAN). Each charge's start came from a search of many sites, shapes and spins in r²SCAN and HSE06. HSE06 relaxed those starts. To find two states that a downhill path joins, one charge's structure is then given the other charge and relaxed. Each method relaxed both states at those spins, and followed each along the line through the minima, with closed shells kept unpolarised. Lower electronic states were searched for at both minima's structures, and not at the other points. The points take a looser SCF tolerance than the default, which moved a test's energy by under 0.2 meV. Where the carrier leaves its orbital on the defect, the difference of the two curves is extended as a straight line. Levels have Kumagai and Oba's correction (Phys. Rev. B 89, 195205), and count from that method's own band edges. The ions beyond the cell are added, as a second vibration that a point charge displaces, to the relaxation energies, Huang–Rhys factors, light, barriers and cross-sections. Cross-sections follow Alkauskas, Yan and Van de Walle (Phys. Rev. B 90, 075202), on each method's anharmonic curves. All take HSE06's electron–phonon coupling with the bands within 26 meV of the edge, uncorrected for the cell's charge, and a point charge's Sommerfeld factor at HSE06's harmonic mean mass. That analysis is by our own code. There is no spin–orbit coupling, dispersion term, vibrational entropy or narrowing of the gap by vibrations.", "lab_check": {"result": "This kind missed most of the marks that were set before it was compared with measurements. Only its levels passed. The figures are HSE06's, mostly for Si, Ge and GaN, and no gate oxide or silicon nitride was checked.", "levels": "Passed in HSE06 and DD-r²SCAN, and missed in the other two. 55 of 57 were found, and missed by 0.13 eV on average (10% of the gap), and by up to 0.67. DD-r²SCAN's missed by 0.13, HISS's by 0.18 and r²SCAN's by 0.28. Differences within a host missed by 0.14 eV, which is 90% of their mean size, though those over 0.2 eV had the right sign in 93% of pairs. The only three in oxides (Ga₂O₃ and ZnO) were all about 0.4 eV too shallow (34 to 71% of their depth). HSE06's gaps of GaN and AlN are 8% too narrow, and the other hybrids' 5 to 16% too wide. Oxides' gaps may be further off.", "relaxation_energies": "Missed. 20 were too large by 0.17 eV on average (53% of the measured mean), as an offset and not a factor, and the other hybrids' were larger still. In GaN about 0.07 eV of that comes from how the measured ones are defined. Changes within a host were good to 28%, and those over 0.1 eV had the right sign in 96% of pairs. Ten phonon energies were 37% too low, largely as they leave out the ions beyond the cell.", "light": "Missed. All 16 energies were too low, by 0.45 eV on average (17%; DD-r²SCAN's missed by 12% and HISS's by 11%) and by up to 1.3 in ZnO, though changes over 0.2 eV within a host all had the right sign. Ten widths in GaN were within 11% on average, but their order was unreliable.", "cross_sections": "Missed badly. 30 of 44 got a value. The 16 that release under three times their relaxation energy were off by a median factor of 10, and by up to 10⁵. The other 14 were off by a median factor of about 6,000, and by up to 10¹⁰ or more, nearly all too low, as were all 7 at attractive centres.", "barriers": "Missed. The cross-sections' own had a value for only 11, which missed by 0.02 eV on average, or as much as their size. Of the 16 classical barriers on the curves, 8 were under 0.1 eV, and the rest were 0.12 to 2.3 eV. So a high barrier or a small cross-section here doesn't show that the real capture is slow."}, "known_error": "A random sample, of 69 levels of 25 defects, was repeated in HSE06 in a cell about twice as large, at one k-point. In gaps over 2 eV the levels moved by 0.3% of the gap on average, the relaxation energies by 1.5% of their mean and the barriers by 5% of theirs. In narrower gaps those were 1.3%, 7% and 27%, the last mostly in a few cases. Cross-sections typically moved under twofold, but at worst by over 10⁵ (in Ge). By the later, fuller set of those repeats, about one in nine distances between the minima, and one in seven Huang–Rhys factors, moved by 10% or more. Searching 26 crossings in all coordinates changed their barriers by about 20% of their mean, and lowered 5 by over 0.1 eV. In a small cell, VASP's HSE06 repeated 172 sums of the two relaxation energies to 0.3% of their mean in the wider gaps, and to 0.5% in the narrower. In one more it ended in another electronic state, and was 55% higher. A barrier that rests on an extended curve is rough. Searching 47 defects again, with three times the random moves, found a state that was over 0.1 eV lower at 5 of their 154 stable charges (3%), all in oxides.", "definitions": "Q is the mass-weighted distance along the straight line from the higher charge's minimum (x = 0) to the lower's (x = 1). A charge's relaxation energy is its energy at the other's structure above its own minimum. Its phonon energy is from the cell's curvature along Q about that minimum, and its Huang–Rhys factor counts the phonons in its relaxation. A barrier on the curves is the least classical energy at which the two states meet, with the carrier at its band's edge. Tunnelling or a crossing off the line can make a real activation energy far lower, and a repulsive centre's field adds to it. Marcus's is (released − λ)²/4λ, for the mean relaxation energy λ, where the two are within twofold. A capture is inverted if it releases more than the final charge's relaxation energy. Light's energies are vertical ones, between the level and that band's edge. They're given where they lie in the gap and both charges keep the carrier on the defect, and don't show that it glows. A width is at half height, for a Gaussian. It takes one vibration along the line for all those in the cell, and so is narrower than they would give wherever soft and stiff ones both take part. A cross-section is for direct capture by many phonons alone, into one final structure, and is the coefficient over √(3kT/m), with the density-of-states mass. It leaves out capture through excited or hydrogen-like states, other vibrations, Auger capture and light, so a real one can be far larger. The carrier is taken to be in its band, though many oxides trap holes by themselves. A host's atom between the sites, with an empty site beside it, has sometimes just swung aside by about 1 Å, with its bonds whole. A small v is a vacancy.", "notes_with_values_in_HSE06_unless_they_name_another_method": ["Some of these results are doubtful; see the notes after them."], "band_gap_eV": {"HSE06": 6.54, "DD-r²SCAN": 8.62, "HISS": 7.81, "r²SCAN": 5.69}, "level_above_valence_band_eV": {"HSE06": 1.25, "DD-r²SCAN": 2.15, "HISS": 1.78, "r²SCAN": 0.14}, "distance_between_the_minima_u½Å": {"HSE06": 5.48, "DD-r²SCAN": 5.46, "HISS": 5.47, "r²SCAN": 5.34}, "longest_move_of_an_atom_Å": {"HSE06": 0.99, "DD-r²SCAN": 0.98, "HISS": 0.98, "r²SCAN": 0.94}, "part_of_each_relaxation_energy_from_ions_beyond_the_cell_eV": 0.42, "states": [{"charge": 2, "net_spin_μB": 2, "structure_in_HSE06": "One C lies 0.59 Å from a 6-fold site of O, with 1 O at 1.38 Å and 4 Mg at 2.10 to 2.30 Å. Of the host's other atoms, these have drawn apart: Mg–O from 2.10 to 3.07 Å and O–Mg from 2.10 to 3.08 Å.", "relaxation_is_a_rough_one_from_an_extended_curve_in": "HSE06, DD-r²SCAN, HISS and r²SCAN", "relaxation_energy_eV": {"HSE06": 2.54, "DD-r²SCAN": 2.78, "HISS": 3.19, "r²SCAN": 2.15}, "phonon_energy_meV": {"HSE06": 122, "DD-r²SCAN": 124, "HISS": 126, "r²SCAN": 112}, "Huang_Rhys_factor": {"HSE06": 22.0, "DD-r²SCAN": 24.0, "HISS": 27.0, "r²SCAN": 20.0}}, {"charge": 1, "net_spin_μB": 3, "structure_in_HSE06": "One C lies on a 6-fold site of O, with 6 Mg at 2.25 Å.", "relaxation_is_a_rough_one_from_an_extended_curve_in": "HSE06 and r²SCAN", "relaxation_energy_eV": {"HSE06": 5.96, "DD-r²SCAN": 5.22, "HISS": 5.23, "r²SCAN": 5.94}, "phonon_energy_meV": {"HSE06": 48, "DD-r²SCAN": 49, "HISS": 49, "r²SCAN": 48}, "Huang_Rhys_factor": {"HSE06": 120.0, "DD-r²SCAN": 100.0, "HISS": 100.0, "r²SCAN": 120.0}}], "electron_capture": {"reaction": "C_O(+2) + e⁻ → C_O(+1)", "centre": "attractive", "energy_released_eV": {"HSE06": 5.29, "DD-r²SCAN": 6.47, "HISS": 6.03, "r²SCAN": 5.56}, "barrier_rests_on_an_extended_curve_in": "HSE06, DD-r²SCAN, HISS and r²SCAN", "barrier_on_the_curves_eV": {"HSE06": 0.07, "DD-r²SCAN": "0.0 to 0.2, by where the extension begins", "HISS": 0.04, "r²SCAN": 0.02}, "Marcus's_barrier_eV": {"DD-r²SCAN": 0.38, "HISS": 0.2}, "emitted_light_eV": {"DD-r²SCAN": 1.25, "HISS": 0.8}, "no_cross_section": "No usable electron–phonon coupling was obtained."}, "hole_capture": {"reaction": "C_O(+1) + h⁺ → C_O(+2)", "centre": "repulsive", "energy_released_eV": {"HSE06": 1.25, "DD-r²SCAN": 2.15, "HISS": 1.78, "r²SCAN": 0.14}, "barrier_rests_on_an_extended_curve_in": "HSE06, DD-r²SCAN, HISS and r²SCAN", "Marcus's_barrier_eV": {"DD-r²SCAN": 0.21, "HISS": 0.35}, "absorbed_light_that_frees_the_carrier_eV": {"DD-r²SCAN": 7.37, "HISS": 7.01}, "no_cross_section": "No usable electron–phonon coupling was obtained."}, "agreement_between_methods": {"the_level_lies": {"in the gap's lower half": "HSE06, DD-r²SCAN, HISS and r²SCAN"}, "the_lower_barrier_on_the_curves_is": {"the electron's": "HSE06, HISS and r²SCAN"}, "the_electron's_capture_is": {"not inverted": "HSE06 and r²SCAN", "inverted": "DD-r²SCAN and HISS"}, "the_hole's_capture_is": {"not inverted": "HSE06, DD-r²SCAN, HISS and r²SCAN"}, "range_of_λ_among_the_hybrids_as_percent_of_its_mean": 6}, "atoms_in_HSE06": {"orbital_that_takes_the_carrier": "By Löwdin's projections at x = 0.44 and one k-point, which can make like atoms differ, it has 53% on C1 (mostly p) and 31% on O1 (mostly p), and 1% on the half of the atoms that is furthest from the defect.", "bonds_and_near_distances_that_change_most_Å_from_+2_to_+1": ["O1–C1 1.379 → 2.960", "O1–Mg10 3.076 → 2.130", "Mg9–O1 3.074 → 2.131", "Mg6–C1 2.648 → 2.250", "Mg5–C1 2.640 → 2.251", "Mg8–O1 2.378 → 2.103"], "columns": "atom | place at x = 0, in Å from the defect's middle | move to x = 1, in Å | moments at x = 0 and 1, in μB | Bader charges likewise", "nearest_atoms": ["C1 | 0.00 0.00 0.00 | -0.42 0.00 0.42 | 1.10 1.89 | -0.42 -1.07", "O1 | 0.98 0.00 -0.97 | 0.70 0.00 -0.70 | 0.30 0.04 | -1.40 -1.72", "Mg1 | 1.98 0.00 0.70 | -0.15 0.00 -0.28 | 0.07 0.09 | 1.72 1.73", "Mg2 | -0.70 0.00 -1.98 | 0.28 0.00 0.15 | 0.07 0.09 | 1.72 1.73", "Mg3 | -0.41 2.22 0.42 | -0.01 0.03 0.00 | 0.07 0.09 | 1.73 1.73", "Mg4 | -0.41 -2.22 0.42 | -0.01 -0.03 0.00 | 0.07 0.09 | 1.73 1.73", "Mg5 | -2.61 0.00 0.39 | -0.06 0.00 0.04 | 0.03 0.09 | 1.74 1.73", "Mg6 | -0.39 0.00 2.62 | -0.03 0.00 0.05 | 0.03 0.09 | 1.74 1.73", "Mg7 | 1.63 2.19 -1.63 | 0.06 -0.09 -0.05 | 0.01 0.01 | 1.74 1.74", "Mg8 | 1.63 -2.19 -1.63 | 0.05 0.09 -0.05 | 0.01 0.01 | 1.74 1.74", "Mg9 | 1.67 0.00 -3.97 | 0.02 0.00 0.17 | 0.00 0.00 | 1.73 1.74", "Mg10 | 3.97 0.00 -1.67 | -0.17 0.00 -0.03 | 0.00 0.00 | 1.73 1.74"]}, "curves_in_HSE06": {"columns": "x | Q in u½Å | the cell's energy in eV above its own minimum, of C_O(+2) | of C_O(+1). Brackets mark a point that the curve leaves out, as one charge's electrons are changing their state there or before it, and a dash one that wasn't obtained.", "points": ["-0.19 | -1.04 | 2.670 | (6.946)", "-0.15 | -0.83 | 1.448 | (5.767)", "-0.11 | -0.59 | 0.612 | (4.970)", "-0.09 | -0.49 | 0.391 | (4.762)", "0.00 | 0.00 | 0.000 | (4.377)", "0.11 | 0.61 | 0.269 | (4.286)", "0.22 | 1.22 | 0.724 | 3.659", "0.33 | 1.83 | 1.129 | 2.768", "0.44 | 2.44 | 1.428 | 1.962", "0.56 | 3.05 | 1.618 | 1.296", "0.67 | 3.65 | 1.722 | 0.762", "0.78 | 4.26 | 1.768 | 0.357", "0.89 | 4.87 | (1.737) | 0.095", "1.00 | 5.48 | (1.703) | 0.000", "1.14 | 6.23 | (1.879) | 0.167", "1.26 | 6.89 | (2.333) | 0.628", "1.37 | 7.52 | (3.124) | 1.430", "1.49 | 8.15 | (4.313) | 2.634"]}, "host_crystal": {"primitive_cell_Å": ["2.1019 -2.1019 0.0000", "-2.1019 0.0000 -2.1019", "2.1019 2.1019 0.0000"], "supercell_matrix": [[1, 4, 5], [-1, -2, 3], [3, -2, -1]], "nearest_image_Å": 12.6, "means_over_directions_in_r²SCAN": {"optical_permittivity": 3.01, "static_permittivity": 9.8, "mean_longitudinal_optical_phonon_meV": 89}, "masses_of_one_band_and_valley_in_HSE06": {"electron": {"density_of_states": 0.36, "harmonic_mean": 0.36}, "hole": {"density_of_states": 2.3, "harmonic_mean": 0.86}}}, "notes_on_the_results": {"notes_with_values_in_HSE06_unless_they_name_another_method": ["C_O(+2) is never the lowest charge (a negative U), by at least 0.55 eV: +4 and +1 are equal at 1.80 eV from the valence band's edge.", "At the other charge's structure C_O(+1) has a lower electronic state than the one whose values are given: by 2.17 eV in HISS (net spin 1 μB).", "When the lowest C_O(+2) was given an electron, it relaxed to a state 2.83 eV above the lowest C_O(+1).", "In HSE06, DD-r²SCAN, HISS and r²SCAN the carrier changes its orbital on the defect between the minima. The curves keep to one orbital, so barriers beyond that change are less sure.", "In HSE06, DD-r²SCAN, HISS and r²SCAN an atom moves by over 0.6 Å, so one straight vibration describes the change only roughly.", "In DD-r²SCAN the range of the electron's barrier includes an extension from a point at which two orbitals seem to mix, which tends to be too high."]}, "run_times": ["HSE06 relaxation and search for lower electronic states in our DFT code, 4 runs (160 atoms): 22 to 50 s each on one H100.", "HSE06 in our DFT code: both charges' relaxations, the points of both curves, and the searches for lower electronic states (160 atoms): 246 s on one H100.", "HSE06 relaxation of the perfect supercell, and band edges in the primitive cell, in our DFT code (160 atoms): 14 s on one H200.", "HSE06 electron–phonon couplings with the band edges in our DFT code (160 atoms): 75 s on one H100.", "DD-r²SCAN in our DFT code: both charges' relaxations, the points of both curves, and the searches for lower electronic states (160 atoms): 364 s on one H100.", "DD-r²SCAN relaxation of the perfect supercell, and band edges in the primitive cell, in our DFT code (160 atoms): 20 s on one H200.", "HISS in our DFT code: both charges' relaxations, the points of both curves, and the searches for lower electronic states (160 atoms): 421 s on one H100.", "HISS relaxation of the perfect supercell, and band edges in the primitive cell, in our DFT code (160 atoms): 35 s on one H200.", "r²SCAN in our DFT code: both charges' relaxations, the points of both curves, and the searches for lower electronic states (160 atoms): 1,171 s on 32 vCPUs (AMD EPYC 9755).", "r²SCAN relaxation of the perfect supercell, and band edges in the primitive cell, in our DFT code (160 atoms): 13 s on 32 vCPUs (AMD EPYC)."]}